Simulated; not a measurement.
{"formula": "Fe3B7O13Cl", "space_group": "R3c", "property": "band gap and magnetic moments under pressure", "method": {"name": "r²SCAN+U (U = 2.5 eV on Fe), from cells of slightly less and more volume with the shape and atoms relaxed, at 0 K", "program": "dft", "known_error": "In our tests of r²SCAN on nine mostly stiff crystals without moments, the gap's dE/d ln V was on average 1.0 eV from the measured one and its dE/dP 7 meV per GPa, though a soft crystal's error per GPa can be many times that, and those tests say nothing of a magnet's slopes."}, "notes": ["The remaining notes are on the crystal's structure and ground state.", "In our tests on oxides, the gap in r²SCAN with a U missed measured ones by 0.5 eV on average, and was about as often too wide as too narrow.", "r²SCAN+U can choose the wrong magnetic order, or give one to a crystal that really has none.", "With a U, an order of the d orbitals can distort a crystal far more than it really does."], "caution": "Some of these results are doubtful; see the notes after them.", "structure": {"cell": {"a": 8.64, "c": 21.052}, "sites": [["Fe", "18b", 0.0382, 0.5184, 0], ["B", "6a", 0, 0, 0.1095], ["B", "18b", 0.0051, 0.501, 0.2558], ["B", "18b", 0.0997, 0.2023, 0.4773], ["O", "6a", 0, 0, 0.493], ["O", "18b", 0.0009, 0.1592, 0.6121], ["O", "18b", 0.0231, 0.2246, 0.9185], ["O", "18b", 0.0304, 0.4443, 0.6943], ["O", "18b", 0.0752, 0.3786, 0.1354], ["Cl", "6a", 0, 0, 0.2738]], "relaxed_in": "r²SCAN+U (U = 2.5 eV on Fe)", "starting_structure": "a calculated one from the Materials Cloud three-dimensional crystals database, as copied in the data set Massive Atomic Diversity"}, "values": {"gap_slope_with_pressure_meV_per_GPa": -5.2, "gap_slope_with_log_volume_eV": 0.76, "least_direct_gap_slope_with_log_volume_eV": 0.9, "log_moment_slope_with_log_volume": 0.02, "hydrostatic_bulk_modulus_GPa": 145}, "ground_state": {"method": "r²SCAN+U", "program": "dft", "energy_above_hull_meV_per_atom": 0, "band_gap_eV": 3.42, "magnetic_order": "antiferromagnetic"}, "notes_on_the_results": {"notes": ["With 2% less and more volume (steps of 0.02 in ln V), and the shape and atoms relaxed, in the same magnetic order, the pressure changes by +3.01 and −2.81 GPa, which is a bulk modulus of 145 GPa. Each 1% of volume changes a by 0.29% and c by 0.42%.", "The r²SCAN+U gap changes by −16 meV when squeezed and by +15 meV when stretched, so dE/d ln V is 0.76 eV and dE/dP is −5.2 meV per GPa.", "The least direct gap changes by −19 meV when squeezed and by +17 meV when stretched, so its dE/d ln V is 0.90 eV and its dE/dP is −6.2 meV per GPa.", "The integral of the spin density's size, which is 0.50 μB per atom, changes by −0.04% when squeezed and by +0.04% when stretched, so d ln m/d ln V is 0.02.", "A slope of under 1 eV in the volume is within the method's error, so even its sign is unsure.", "The remaining notes are on the crystal's structure and ground state.", "The crystal's relaxation moved far from the starting structure.", "The crystal's relaxation began in space group F-43c with 48 atoms in the primitive cell, and didn't keep that symmetry."]}, "run_times": {"this_property": ["r²SCAN+U relaxation in a fixed cell, 5 runs (48 atoms, 108 k-points, spin-polarised): from 1.9 min (2 steps) to 5.0 min (6 steps) on 16 vCPUs (AMD EPYC), summing to 17 min.", "r²SCAN+U single point with band energies, 3 runs (48 atoms, 108 k-points, bands at 31 k-points, spin-polarised): 74 to 82 s each on 16 vCPUs (AMD EPYC), summing to 3.9 min.", "Together these used 5.5 vCPU-hours."]}}